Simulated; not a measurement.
{"formula": "Rb3Mn2Cl4F3", "space_group": "Imm2", "property": "electric field gradients and quadrupole couplings", "method": {"name": "r²SCAN+U (U = 1.7 eV on Mn)", "program": "dft", "known_error": "In our tests on 74 crystals, none a known magnet or with a U, 83 quadrupole couplings lay typically 10% from the measured ones, but small ones can be far off, and in four salts with nearly degenerate d orbitals Fe's Mössbauer splittings were mostly 1.6 to 3 times too large."}, "notes": ["The gradients are for atoms at rest. Vzz is the tensor's principal value of largest size. A coupling is the size of eQVzz/h, for the isotope's tabulated quadrupole moment Q (Stone, IAEA, INDC(NDS)-0833, 2021). A site's number counts its element's sites in the structure's order.", "The gradients are those of the magnetic state, whose order, uneven filling of the orbitals or slight distortion can give a site a gradient or an asymmetry that the structure's symmetry forbids. Where it makes a site's atoms differ, the largest is given. An NQR line leaves out the hyperfine field of that order, which would split it.", "The remaining notes are on the crystal's structure and ground state.", "In our tests on five chlorides and bromides, the gap in r²SCAN with a U was up to 1.5 eV too narrow. We have tested no fluoride, whose gap may be several eV too narrow.", "r²SCAN+U can choose the wrong magnetic order, or give one to a crystal that really has none."], "caution": "Some of these results are doubtful; see the notes after them.", "structure": {"cell": {"a": 4.232, "b": 25.588, "c": 5.158}, "sites": [["Rb", "2a", 0, 0, 0], ["Rb", "4d", 0, 0.1844, 0.0857], ["Mn", "4d", 0, 0.4168, 0.0824], ["Cl", "4d", 0, 0.3138, 0.0874], ["Cl", "4d", 0, 0.4107, 0.5914], ["F", "2b", 0, 0.5, 0.1077], ["F", "4d", 0, 0.0814, 0.597]], "relaxed_in": "r²SCAN+U (U = 1.7 eV on Mn)", "starting_structure": "a calculated one from the Alexandria database"}, "values": {"sites": {"Rb1": {"Vzz_1e21_V_per_m2": 2.69, "asymmetry": 0.87, "isotope": "87Rb", "quadrupole_coupling_size_MHz": 8.69, "highest_NQR_line_MHz": 4.87}, "Rb2": {"Vzz_1e21_V_per_m2": -1.05, "asymmetry": 0.91, "isotope": "87Rb", "quadrupole_coupling_size_MHz": 3.39, "highest_NQR_line_MHz": 1.91}, "Mn": {"Vzz_1e21_V_per_m2": 3.32, "asymmetry": 0.98, "isotope": "55Mn", "quadrupole_coupling_size_MHz": 26.5, "highest_NQR_line_MHz": 7.02}, "Cl1": {"Vzz_1e21_V_per_m2": 4.73, "asymmetry": 0.27, "Vzz_axis": "along b (towards a neighbouring Mn)", "isotope": "35Cl", "quadrupole_coupling_size_MHz": 9.35, "highest_NQR_line_MHz": 4.73}, "Cl2": {"Vzz_1e21_V_per_m2": 8.42, "asymmetry": 0.1, "Vzz_axis": "along c (towards a neighbouring Mn)", "isotope": "35Cl", "quadrupole_coupling_size_MHz": 16.6, "highest_NQR_line_MHz": 8.33}, "F1": {"Vzz_1e21_V_per_m2": 7.64, "asymmetry": 0.23}, "F2": {"Vzz_1e21_V_per_m2": 8.2, "asymmetry": 0.07}}}, "ground_state": {"method": "r²SCAN+U", "program": "dft", "energy_above_hull_meV_per_atom": 34, "magnetic_order": "antiferromagnetic"}, "notes_on_the_results": {"notes": ["By Löwdin's projections, Cl1's p orbital along the axis of Vzz holds 1.88 electrons, and the two across it 1.95 each on average; Cl2's p orbital along the axis of Vzz holds 1.84 electrons, and the two across it 1.95 each on average. These counts move charge from anions to cations, so they compare only between sites with like neighbours, and to about 0.03 electron. In our tests an imbalance of under 0.2 electron followed the gradient poorly.", "Where the asymmetry is near 1, Vzz's sign and axis say little."]}, "run_times": {"this_property": ["r²SCAN+U single point with electric field gradients (24 atoms, 72 k-points, spin-polarised): 81 s on 16 vCPUs (Intel Xeon).", "r²SCAN+U single point (24 atoms, 72 k-points, spin-polarised): 68 s on 16 vCPUs (Intel Xeon).", "Together these used 40 vCPU-minutes."]}}